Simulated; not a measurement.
{"formula": "RbBeInBr4", "space_group": "P2_1/m", "property": "relaxed structure and formation energy", "method": {"name": "r²SCAN+rVV10", "program": "dft"}, "notes": ["The hull is built from a list of measured and predicted phases of these elements, in the same method. Most of those were relaxed by a learned potential and then loosely by DFT, which in a few left the potential's cell as it was.", "A label such as Br1 counts that element's sites, in the structure's order.", "The formation energy is relative to bcc Rb, hcp Be, fcc In and solid Br₂.", "Our list of phases has no other structure of this formula, so none was compared.", "The gap of a halide in r²SCAN+rVV10 is typically 25 to 35% too narrow, by our tests."], "values": {"formation_energy_eV_per_atom": -1.303, "energy_above_hull_meV_per_atom": 6, "cohesive_energy_eV_per_atom": 3.2, "band_gap_eV": 3.8, "gap_is_direct": false, "least_direct_gap_eV": 4.12, "density_g_per_cm3": 4.05, "volume_Å3_per_atom": 30.97, "magnetic_order": "none", "dimensions_of_bonding": 3, "is_polar": false, "nearest_neighbours_Å": {"Be–Br": 2.18, "In–Br": 3.22, "Rb–Br": 3.34}, "neighbours": {"Rb": "9 Br at 3.34 to 3.64 Å", "Be": "4 Br (1 at 2.18, 2 at 2.20 and 1 at 2.21 Å) [BeBr₄ tetrahedron, angles 105 to 113°]", "In": "7 Br at 3.22 to 3.64 Å [1 more Br at 3.88 Å]", "Br1": "1 Be at 2.18 Å, 1 Rb at 3.34 Å and 3 In (1 at 3.42 and 2 at 3.64 Å)", "Br2": "1 Be at 2.21 Å and 4 Rb (1 at 3.40, 1 at 3.52 and 2 at 3.64 Å)", "Br3": "1 Be at 2.20 Å, 2 In at 3.22 and 3.35 Å and 2 Rb at 3.47 and 3.58 Å"}, "shortest_distances_of_other_pairs_Å": {"Rb–Be": 3.71, "Be–In": 3.81}, "lowest_mixture_of_other_formulas": [{"formula": "BeIn2Br4", "space_group": "P2_1", "share_of_atoms": 0.5, "formation_energy_eV_per_atom": -0.92, "structure_is_by_analogy": true}, {"formula": "Rb2BeBr4", "space_group": "P2_1/c", "share_of_atoms": 0.5, "formation_energy_eV_per_atom": -1.699, "structure_is_by_analogy": true}], "energy_above_that_mixture_meV_per_atom": 6}, "structure": {"cell": {"a": 6.873, "b": 7.102, "c": 9.366, "beta": 108.47}, "sites": [["Rb", "2e", 0.2083, 0.25, 0.0298], ["Be", "2e", 0.8228, 0.25, 0.2309], ["In", "2e", 0.2963, 0.25, 0.5788], ["Br", "2e", 0.5989, 0.25, 0.3511], ["Br", "2e", 0.6804, 0.25, 0.9841], ["Br", "4f", 0.0262, 0.0046, 0.2962]], "relaxed_in": "r²SCAN+rVV10", "before_relaxation": {"source": "a calculated one from the Alexandria database", "space_group": "P2_1/m", "cell": {"a": 7.241, "b": 7.281, "c": 9.787, "beta": 105.73}, "sites": [["Rb", "2e", 0.2217, 0.25, 0.0358], ["Be", "2e", 0.8121, 0.25, 0.2281], ["In", "2e", 0.2597, 0.25, 0.5514], ["Br", "2e", 0.5948, 0.25, 0.3454], ["Br", "2e", 0.6917, 0.25, 0.9964], ["Br", "4f", 0.0033, 0.008, 0.2877]]}}, "notes_on_the_results": {"notes": ["DFT reaches this structure both by itself and after a learned potential has taken the relaxation's first steps. No distortion of lower symmetry was looked for, except any that an order of spins or orbitals brings, so the crystal may be unstable against one.", "Through its 4 Br, Be shares edges with 3 In, and a corner with 1 In. Through its 7 Br, In shares edges with 3 Be and 4 In, and corners with 1 Be and 2 In. That count leaves out Rb.", "No moments survive from a start with parallel spins.", "The band gap is indirect, from the zone-boundary point k = (0, 0.5, 0.5) to the zone-boundary point k = (0, 0, 0.5). The least direct gap lies at a point near k = (0, 0.41, 0.5). Here k is in the reciprocal axes of the conventional cell."], "on_the_method": {"known_error": "On compounds with a large volume per atom in our tests, it missed measured formation enthalpies by 0.06 eV per atom and volumes by 1.7% on average. Its competing phases and elements may have used any of our builds. Put on one zero, their energies agreed within 0.13 meV per atom in nine of ten, but about one magnetic run in fifty ended in another state."}}, "run_times": {"relaxation_and_ground_state": ["The learned potential PET-MAD, first guess at the structure, which DFT may not use (14 atoms): 12 s on 4 vCPUs (Intel Xeon).", "r²SCAN+rVV10 single point (14 atoms, 24 k-points, spin-polarised): 23 s on 4 vCPUs (Intel Xeon).", "r²SCAN+rVV10 single point (14 atoms, 24 k-points, spin-polarised): 8 s on 16 vCPUs (Intel Xeon).", "r²SCAN+rVV10 relaxation, 4 runs (14 atoms): from 7 s (18 k-points, 5 steps) to 10 s (90 k-points, 2 steps) on 16 vCPUs (Intel Xeon), summing to 34 s.", "r²SCAN+rVV10 single point with band energies, 3 runs (14 atoms, 24 k-points): from 7 s (bands at 40 k-points) to 11 s (bands at 77 k-points) on 16 vCPUs (Intel Xeon), summing to 27 s.", "Together these used 21 vCPU-minutes."]}}